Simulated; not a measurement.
{"material": "amorphous Al₀.₅Ti₀.₅O₁.₅N₀.₁₇ on 4H-SiC", "family": "amorphous insulators on GaN and silicon carbide", "design": {"channel": "4H-SiC", "host": "Ti", "guest": "Al", "share": 0.5, "nitrogen": 0.1}, "what": "one cell of amorphous Al₀.₅Ti₀.₅O₁.₅N₀.₁₇", "formula": "Al21Ti21N7O63", "method": "Quenched from the melt with the learned potential PET-MAD, which also gave the vibrations, and relaxed with its cell in r²SCAN (our DFT code). The gap with vibrations is from one snapshot, so its difference from the gap at rest is noisy. A gap is at Γ. It passes over one filled level for every 20 anions, and up to as many empty ones that are spread over fewer than ten atoms. The optical permittivity is from r²SCAN in VASP.", "check_against_measurements": {"summary": "Barriers for holes were compared with 18 photoemission values from three groups, mostly of simple oxides on GaN. A change of insulator within one group's values was 0.63 eV off, against 1.03 eV for predicting no change, but among the metal oxides alone it was hardly better than predicting no change. Barriers for electrons failed the same check (1.6 eV off, no better than no change), and oxynitrides, the interface's own dipole and the other properties are unchecked.", "properties": {"barrier for holes": {"bar": "missed, with an error in a change of 0.63 eV, where 0.5 was allowed and predicting no change gives 1.03", "least_change_taken_as_resolved": "0.65 eV"}}, "failed": {"barrier for electrons": "an error in a change of 1.63 eV, against a bar of 0.50 and 1.60 for predicting no change"}}, "known_limit": "Against 12 measured cases on GaN and SiC, ten of this method's conduction edges were within about 0.8 eV, as often high as low. MgO's was about 3 eV too low, and that of an oxide of Al and Ti 1.5 eV too high. So a change in the barrier for electrons between insulators was no better than predicting none.", "caveats": ["By our own rule, a cell is partly crystallised if its cations' strongest Bragg peak is over half a perfect crystal's. Glassy ones have 0.15 to 0.4 of it, and some lie between.", "The hybrid's gaps of these glasses can miss those of real films by about 2 eV either way. Silica's is 9.9 eV against a measured 8.9 (Afanas'ev and Stesmans, 2000), and MgO's barriers on GaN are 2.3 eV for holes and 0.1 for electrons, against a measured 1.2 and 2.8 (Supardan and colleagues, 2019)."], "quench_ps": 14.4, "partly_crystallised": false, "density_g_cm3": 3.284, "optical_permittivity_zz": 4.012, "gap_ev": {"r2scan": 3.309, "hse06": 4.448, "dielectric_dependent_pbe0": 5.21, "dielectric_dependent_pbe0_with_vibrations": 5.158}, "cations": {"Al": {"anions_around": 4.524, "median_bond_angstrom": 1.807}, "Ti": {"anions_around": 5.286, "median_bond_angstrom": 1.958}}, "largest_force_left_ev_angstrom": 0.037, "structure_from_learned_potential": {"lattice_angstrom": [[11.051, 0.0, 0.0], [0.0, 11.051, 0.0], [0.0, 0.0, 11.051]], "sites_fractional": [["Al", 0.0446, 0.125, 0.5038], ["O", 0.8908, 0.6209, 0.3409], ["Ti", 0.0313, 0.5837, 0.0306], ["O", 0.1271, 0.3881, 0.3145], ["Ti", 0.6671, 0.1646, 0.0522], ["Al", 0.0557, 0.0111, 0.2441], ["Al", 0.4243, 0.3245, 0.4216], ["O", 0.695, 0.0049, 0.8128], ["O", 0.7978, 0.7723, 0.8997], ["N", 0.7074, 0.5379, 0.1471], ["O", 0.0013, 0.0127, 0.9496], ["Ti", 0.6626, 0.1454, 0.5324], ["Ti", 0.3529, 0.2308, 0.9457], ["O", 0.5777, 0.4465, 0.6911], ["O", 0.0457, 0.7401, 0.9365], ["O", 0.1813, 0.1936, 0.879], ["O", 0.881, 0.7876, 0.5053], ["Ti", 0.4189, 0.1096, 0.22], ["O", 0.3135, 0.7961, 0.0787], ["Al", 0.5141, 0.8212, 0.6257], ["O", 0.91, 0.6683, 0.1236], ["O", 0.0776, 0.1744, 0.1495], ["Al", 0.4402, 0.85, 0.3238], ["Al", 0.9262, 0.7077, 0.8231], ["O", 0.6924, 0.9915, 0.0444], ["O", 0.2858, 0.0247, 0.5727], ["O", 0.3696, 0.3802, 0.8509], ["O", 0.8333, 0.3707, 0.3272], ["O", 0.3006, 0.6362, 0.4838], ["O", 0.1369, 0.8434, 0.5391], ["Ti", 0.128, 0.0894, 0.0096], ["Ti", 0.5411, 0.08, 0.7942], ["O", 0.1779, 0.6193, 0.7226], ["O", 0.3583, 0.7992, 0.669], ["O", 0.9024, 0.5598, 0.917], ["Al", 0.983, 0.8708, 0.59], ["Al", 0.0681, 0.8867, 0.8791], ["O", 0.9412, 0.0093, 0.5313], ["Ti", 0.242, 0.0735, 0.7368], ["O", 0.8012, 0.5065, 0.5266], ["N", 0.7637, 0.8574, 0.2846], ["O", 0.1512, 0.9533, 0.1251], ["Ti", 0.2385, 0.7242, 0.6094], ["Al", 0.6629, 0.4345, 0.5564], ["O", 0.5236, 0.1845, 0.9421], ["O", 0.9729, 0.3626, 0.637], ["Al", 0.856, 0.2055, 0.296], ["Al", 0.6572, 0.8893, 0.1637], ["Ti", 0.8077, 0.9685, 0.4056], ["Ti", 0.6609, 0.875, 0.8954], ["O", 0.0625, 0.5593, 0.4968], ["Al", 0.8959, 0.7607, 0.2595], ["N", 0.2221, 0.953, 0.8648], ["O", 0.9116, 0.0527, 0.2845], ["Ti", 0.3445, 0.932, 0.9886], ["Ti", 0.1906, 0.7849, 0.1927], ["Al", 0.8805, 0.3567, 0.4967], ["O", 0.2543, 0.3531, 0.0834], ["Al", 0.1172, 0.3301, 0.1655], ["O", 0.7424, 0.2944, 0.5514], ["O", 0.4888, 0.8703, 0.4737], ["O", 0.5083, 0.1676, 0.4744], ["O", 0.3996, 0.5986, 0.8049], ["O", 0.3482, 0.4657, 0.3633], ["N", 0.3306, 0.0953, 0.0624], ["O", 0.3668, 0.011, 0.3601], ["O", 0.104, 0.1553, 0.6556], ["O", 0.2754, 0.8202, 0.3307], ["N", 0.177, 0.6076, 0.2011], ["O", 0.9315, 0.6222, 0.684], ["O", 0.1494, 0.4098, 0.7623], ["O", 0.129, 0.0534, 0.3834], ["O", 0.5091, 0.9311, 0.2062], ["O", 0.5986, 0.7738, 0.7574], ["Ti", 0.8517, 0.5016, 0.2247], ["O", 0.9866, 0.8466, 0.7459], ["O", 0.7215, 0.3, 0.9544], ["Ti", 0.1891, 0.5277, 0.3575], ["Ti", 0.4545, 0.3173, 0.7134], ["O", 0.504, 0.9865, 0.6589], ["O", 0.5341, 0.6507, 0.5733], ["O", 0.5517, 0.4371, 0.44], ["Ti", 0.4599, 0.588, 0.4353], ["O", 0.4907, 0.9335, 0.9091], ["O", 0.6454, 0.5733, 0.8964], ["O", 0.6315, 0.7526, 0.073], ["O", 0.5007, 0.6875, 0.3022], ["O", 0.1931, 0.5496, 0.9669], ["O", 0.374, 0.3367, 0.5782], ["O", 0.8217, 0.2133, 0.1317], ["Al", 0.2878, 0.5137, 0.0952], ["Al", 0.8975, 0.6314, 0.5035], ["O", 0.9605, 0.2642, 0.8823], ["O", 0.5906, 0.2073, 0.6967], ["Ti", 0.8719, 0.318, 0.0026], ["N", 0.9798, 0.429, 0.1088], ["Al", 0.5572, 0.6241, 0.1557], ["O", 0.3701, 0.2398, 0.2972], ["Al", 0.2289, 0.9454, 0.4383], ["Al", 0.0624, 0.2747, 0.7611], ["Ti", 0.7541, 0.626, 0.0031], ["Al", 0.4373, 0.0259, 0.5125], ["N", 0.3764, 0.1602, 0.7768], ["O", 0.0355, 0.8388, 0.2686], ["O", 0.7353, 0.1326, 0.3783], ["O", 0.4362, 0.5493, 0.0996], ["Al", 0.2628, 0.5115, 0.8263], ["O", 0.9631, 0.2362, 0.431], ["O", 0.5697, 0.1746, 0.178], ["Ti", 0.5493, 0.6038, 0.7631], ["Ti", 0.052, 0.5108, 0.6575], ["O", 0.7032, 0.9883, 0.5394]]}, "structure_after_r2scan": {"lattice_angstrom": [[11.181, 0.194, 0.027], [0.194, 11.168, -0.152], [0.027, -0.152, 10.849]], "sites_fractional": [["Al", 0.0406, 0.1225, 0.5066], ["O", 0.8917, 0.6168, 0.3413], ["Ti", 0.0273, 0.5858, 0.0222], ["O", 0.1248, 0.3937, 0.3123], ["Ti", 0.6649, 0.1594, 0.057], ["Al", 0.0524, 0.9849, 0.257], ["Al", 0.4249, 0.3225, 0.4237], ["O", 0.6924, 0.0009, 0.8107], ["O", 0.7959, 0.7737, 0.8989], ["N", 0.7104, 0.5384, 0.1418], ["O", 0.0041, 0.0179, 0.9515], ["Ti", 0.6632, 0.1536, 0.5319], ["Ti", 0.3462, 0.2329, 0.9516], ["O", 0.5743, 0.4446, 0.6917], ["O", 0.046, 0.7475, 0.9396], ["O", 0.1819, 0.1963, 0.8838], ["O", 0.8881, 0.7906, 0.4983], ["Ti", 0.4178, 0.1063, 0.2231], ["O", 0.3129, 0.7964, 0.0737], ["Al", 0.5093, 0.8194, 0.6276], ["O", 0.9063, 0.667, 0.1218], ["O", 0.0616, 0.1996, 0.1294], ["Al", 0.4416, 0.8464, 0.3222], ["Al", 0.9285, 0.7181, 0.8222], ["O", 0.6891, 0.9865, 0.0459], ["O", 0.2906, 0.0233, 0.5778], ["O", 0.3673, 0.3815, 0.8558], ["O", 0.8374, 0.3697, 0.3227], ["O", 0.3017, 0.6378, 0.4826], ["O", 0.1407, 0.8469, 0.5403], ["Ti", 0.1271, 0.0913, 0.0169], ["Ti", 0.5392, 0.0824, 0.7973], ["O", 0.1778, 0.619, 0.7231], ["O", 0.3572, 0.797, 0.6708], ["O", 0.9102, 0.5712, 0.9039], ["Al", 0.9863, 0.8726, 0.5873], ["Al", 0.0713, 0.8898, 0.8804], ["O", 0.9394, 0.011, 0.5351], ["Ti", 0.243, 0.0781, 0.7412], ["O", 0.7968, 0.5114, 0.5268], ["N", 0.7651, 0.8585, 0.2853], ["O", 0.1505, 0.9587, 0.1329], ["Ti", 0.2377, 0.7251, 0.6125], ["Al", 0.6613, 0.4398, 0.5551], ["O", 0.5219, 0.186, 0.9477], ["O", 0.9755, 0.3711, 0.6329], ["Al", 0.8602, 0.2013, 0.297], ["Al", 0.6563, 0.8856, 0.1639], ["Ti", 0.8072, 0.9716, 0.4063], ["Ti", 0.6585, 0.8755, 0.8925], ["O", 0.0657, 0.5636, 0.4967], ["Al", 0.896, 0.7554, 0.2646], ["N", 0.223, 0.9543, 0.8642], ["O", 0.9148, 0.047, 0.2844], ["Ti", 0.3444, 0.933, 0.9868], ["Ti", 0.1969, 0.7792, 0.1902], ["Al", 0.8787, 0.3597, 0.4956], ["O", 0.2568, 0.3566, 0.0831], ["Al", 0.1146, 0.3433, 0.1578], ["O", 0.7429, 0.3004, 0.5524], ["O", 0.4922, 0.8675, 0.4735], ["O", 0.5079, 0.1666, 0.4753], ["O", 0.397, 0.5956, 0.8056], ["O", 0.3492, 0.4619, 0.364], ["N", 0.3277, 0.0958, 0.0639], ["O", 0.3681, 0.0102, 0.3628], ["O", 0.1053, 0.158, 0.6549], ["O", 0.2797, 0.8211, 0.3302], ["N", 0.1868, 0.608, 0.2061], ["O", 0.9317, 0.6322, 0.678], ["O", 0.1492, 0.4119, 0.7609], ["O", 0.1274, 0.045, 0.3878], ["O", 0.5075, 0.926, 0.2045], ["O", 0.5946, 0.77, 0.7571], ["Ti", 0.8525, 0.4996, 0.2207], ["O", 0.9894, 0.8503, 0.7459], ["O", 0.7281, 0.2889, 0.96], ["Ti", 0.1907, 0.5276, 0.3599], ["Ti", 0.455, 0.3185, 0.7179], ["O", 0.5025, 0.9832, 0.6628], ["O", 0.5322, 0.6439, 0.5715], ["O", 0.5505, 0.4317, 0.4378], ["Ti", 0.4581, 0.5835, 0.4304], ["O", 0.4898, 0.9367, 0.9104], ["O", 0.6494, 0.5739, 0.8912], ["O", 0.631, 0.7488, 0.0727], ["O", 0.5001, 0.6836, 0.2994], ["O", 0.1926, 0.5513, 0.9683], ["O", 0.3733, 0.34, 0.5823], ["O", 0.8162, 0.1983, 0.137], ["Al", 0.2922, 0.5142, 0.0931], ["Al", 0.8937, 0.6337, 0.5063], ["O", 0.9566, 0.2651, 0.8709], ["O", 0.59, 0.2059, 0.6996], ["Ti", 0.8778, 0.2961, 0.009], ["N", 0.9753, 0.4329, 0.0976], ["Al", 0.5581, 0.6207, 0.1486], ["O", 0.3646, 0.2366, 0.3014], ["Al", 0.2355, 0.9455, 0.4429], ["Al", 0.0624, 0.2819, 0.7567], ["Ti", 0.757, 0.6266, 0.9976], ["Al", 0.442, 0.0257, 0.5149], ["N", 0.3763, 0.1617, 0.7797], ["O", 0.037, 0.8251, 0.2674], ["O", 0.7383, 0.1345, 0.3769], ["O", 0.4386, 0.5469, 0.0938], ["Al", 0.2622, 0.5117, 0.8243], ["O", 0.9602, 0.2326, 0.4325], ["O", 0.5672, 0.1675, 0.186], ["Ti", 0.5453, 0.6025, 0.7622], ["Ti", 0.0529, 0.5152, 0.6574], ["O", 0.7013, 0.997, 0.5402]]}, "run_times": ["r²SCAN and HSE06 on the channel's crystal in our DFT code (8 atoms): 8 s on 16 vCPUs (Intel Xeon).", "melt, quench and vibrations of the glass with PET-MAD, 6 runs (112 atoms): 2,227 to 2,305 s each on 4 vCPUs (AMD EPYC).", "r²SCAN relaxation of the glass in our DFT code, 6 runs (112 atoms): 220 to 938 s each on 16 vCPUs (AMD EPYC).", "levels of the glass in our DFT code, once with HSE06 and twice with dielectric-dependent PBE0, 6 runs (112 atoms): 280 to 652 s each on 16 vCPUs (AMD EPYC).", "melt and quench of the insulator on the channel with PET-MAD, 10 runs (286 atoms): 1,149 to 1,567 s each on 16 vCPUs (AMD EPYC).", "r²SCAN relaxation of the stack in our DFT code, 10 runs (382 atoms): 192 to 614 s each on 16 vCPUs (Intel Xeon)."]}